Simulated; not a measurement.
{"formula": "Y4TiO4Se4", "space_group": "C2/m", "property": "point defect", "of": {"defect": "Se vacancy", "site": ["Se", "4i", 0.1162, 0, 0.6332]}, "method": {"name": "HSE06 supercell at one k-point, with the atoms held where r²SCAN left them after a search in PBEsol, and corrected for its size", "program": "VASP 6.6.1, with our DFT code for the band gap and the permittivities, our DFT code for the step to the valence-band top, and pydefect 0.10.1 for the correction", "known_error": "Seven anion vacancies' levels were 0.5 eV from measured ones on average. Any check of this hybrid's levels against measurement, here or in the notes, used r²SCAN's step from the supercell's highest filled level to the valence-band top. None was repeated with the hybrid's own step, which is used here. That step is calculated in our DFT code, and is taken to be the same in VASP."}, "notes": ["Charges from +2 to 0 were calculated, in a supercell of 52 atoms whose images lie 9.6 Å apart. There, at one mean-value k-point, away from Γ, VASP relaxed six defect structures with PBEsol, and then, with r²SCAN, the best at each charge that the defect held. A relaxation stops, often at its first step in the second functional, once it is predicted to gain under 4 meV more in the first or 8 meV in the second, and that gain is counted. One that runs out of steps may have up to 50 meV left. The size correction (after Kumagai and Oba) uses a static permittivity taken as 15 to over 200 by axis. In our DFT code's perturbation theory with r²SCAN a polar vibration is imaginary, at 120i cm⁻¹, so the crystal has no static permittivity of its own, and that vibration is taken as real and very soft. Of two sites it is on the one that is lowest at a charge of +2, by 0.23 eV in PBEsol. Its other charges were started only there, and on another site its levels may differ."], "caution": "Some of these results are doubtful; see the notes after them.", "structure": {"cell": {"a": 15.686, "b": 3.719, "c": 9.623, "beta": 117.78}, "sites": [["Y", "4i", 0.2227, 0, 0.3284], ["Y", "4i", 0.4745, 0, 0.6688], ["Ti", "2a", 0, 0, 0], ["O", "4i", 0.0519, 0, 0.2223], ["O", "4i", 0.3173, 0, 0.59], ["Se", "4i", 0.1162, 0, 0.6332], ["Se", "4i", 0.3774, 0, 0.9837]], "relaxed_in": "r²SCAN", "starting_structure": "a guess, made by putting other elements into another crystal's structure, and relaxing or resizing it with learned potentials"}, "values": {"host_band_gap_eV": 1.19, "stable_charges": [2, 1, 0], "further_charges_may_be_stable": true, "transition_levels": [{"charges": "+2/+1", "above_valence_band_eV": null, "below_conduction_band_eV": null}, {"charges": "+1/0", "above_valence_band_eV": null, "below_conduction_band_eV": null}]}, "ground_state": {"method": "r²SCAN", "program": "our DFT code", "energy_above_hull_meV_per_atom": 0, "magnetic_order": "none"}, "notes_on_the_results": {"notes": ["By its imaginary polar vibration the perfect crystal would distort at 0 K, and these numbers are for the undistorted form.", "VASP then ran HSE06 on two of the defect's structures and on the perfect cell, with the atoms held. Those are the states that were stable in r²SCAN or might become so, and the hybrid hasn't tested any other charge. The valence-band top is the perfect cell's highest level, moved by HSE06's own step from its k-point to the true top, and the gap of 1.2 eV is HSE06's by our DFT code. The step from the perfect cell's highest filled level to the valence-band top is 0.30 eV, by two HSE06 runs in our DFT code on r²SCAN's structures: the perfect supercell at its one k-point, and the crystal's own cell on a k-mesh. Having only one k-point shifts that level, usually downwards through the exact exchange, and counting the step from it cancels that error.", "A carrier is widely spread in the hybrid. In so small a cell its exchange with itself and the size correction then make its level too deep, so that isn't settled.", "As the Fermi level rises through the gap, the defect's charge goes from +2 to +1, then 0. (+2/+1) isn't settled, and came out 1.08 eV above the valence-band top and 0.12 eV below the conduction-band bottom. (+1/0) isn't settled: at a charge of 0, a further electron may well be held like the one before it, but this method can't show by how much. It isn't known whether the defect can turn negative.", "Counting from the valence-band top, the study from r²SCAN's energies, in the same gap, has (+2/+1) shallow, about 0.013 eV from the conduction-band bottom by a hydrogen-like model; (+1/0) shallow, under 0.01 eV from the conduction-band bottom by a hydrogen-like model.", "At a charge of +2, its 6 nearest Y (at first 3.02 to 3.17 Å away) move about 0.1 Å outwards, its nearest Se (at first 3.34 Å away) moves about 0.65 Å inwards, and its 5 nearest O (at first 3.35 to 3.60 Å away) move about 0.05 Å inwards. At a charge of +1, with one unpaired electron and 73% of the atoms' spin on two Ti, its 6 nearest Y (at first 3.02 to 3.17 Å away) move about 0.1 Å outwards, its nearest Se (at first 3.34 Å away) moves about 0.65 Å inwards, and its 5 nearest O (at first 3.35 to 3.60 Å away) move about 0.05 Å inwards.", "At a charge of +1 a carrier has a wide orbital, which in so small a cell gains up to 0.13 eV too much by exchange with itself, so it may be bound that much less.", "The remaining notes are on the crystal's structure and ground state.", "At its size, the gap in r²SCAN is typically 20 to 40% too narrow, by our tests, and can be under half the real one."]}, "run_times": {"this_property": ["Our DFT code, r²SCAN single point (13 atoms, 48 k-points): 14 s on 4 vCPUs (AMD EPYC).", "Our DFT code, HSE06 single point with band energies (13 atoms, 81 k-points, bands at 5 k-points): 4.1 min on 16 vCPUs (AMD EPYC).", "Our DFT code, r²SCAN single point with band energies (13 atoms, 81 k-points, bands at 4 k-points): 12 s on 4 vCPUs (AMD EPYC).", "Our DFT code, r²SCAN DFPT Γ-point phonons, permittivity and Born charges with their ground state (13 atoms, 160 k-points, 810-point k-mesh for the density and further k-points of its own for the field's response): 7.6 min on 16 vCPUs (AMD EPYC).", "pydefect, finite-size charge corrections, 7 runs: 2 to 4 s each on 4 vCPUs (AMD EPYC), summing to 19 s.", "Our DFT code, HSE06 single point of the perfect supercell for the step to the valence-band top (52 atoms, 1 k-point): 49 s on 16 vCPUs (Intel Xeon).", "Our DFT code, HSE06 single point with band edges for the step to the valence-band top (13 atoms, 84 k-points): 90 s on 16 vCPUs (Intel Xeon).", "Its runs, timed or not, include those on the perfect crystal, and the semilocal search for the defect's structures."]}}